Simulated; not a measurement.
{"formula": "LaHO", "space_group": "P4/nmm", "property": "lattice thermal conductivity", "of": {"temperature_K": 300}, "method": {"name": "the phonons' Boltzmann equation with three-phonon, four-phonon and isotope scattering, and wave-like tunnelling between branches, on forces from r²SCAN", "program": "The DFT code, phono3py 4.13 and FourPhonon 1.3, with our own scripts for the force constants", "known_error": "In our test of r²SCAN near 300 K on 44 crystals that are bonded in three dimensions, it lay typically 13% above single crystals' measured values and 50% above polycrystals', and one in ten was off by a factor of 2. None of those was a metal or a magnet, or held hydrogen."}, "notes": ["The conductivity is a mean over directions, for the perfect lattice as it is at 0 K, whether or not that survives to this temperature.", "The force constants were fitted to the forces in 58 randomly displaced supercells, with Born charges found by perturbation theory with r²SCAN.", "The strongest bonds set the cubic forces' share, which says little of a loosely held atom.", "The carriers' medians are weighted by the heat that each mode carries, and that of the free path needn't be the product of the other two. These medians follow whichever modes still carry the heat, so more scattering can raise them.", "Branches are counted from the lowest at each wavevector.", "The phonons' mesh has 225 wavevectors, and a listed mode's share of the heat is that of all its equivalent wavevectors together. The modes nearest Γ also stand for the longer waves that the mesh misses, so their shares, and those of the lowest frequencies, depend on the mesh.", "Tunnelling between branches is in the conductivity, and is left out of the shares of the heat and of the medians.", "The crystal is taken as perfectly ordered, and any mixing of its elements on one kind of site, as in a solid solution, would usually lower the conductivity, and greatly if their masses differ widely.", "Hydrogen's zero-point motion is large, and its effect on the force constants is left out. In our test, r²SCAN gave LiH 1.5 times its measured conductivity, and NaH 3 times a pressed pellet's.", "An element's sites are numbered in the order in which the structure lists them.", "Wavevectors q are in the reciprocal axes of the conventional cell.", "The remaining notes are on the crystal's structure and ground state.", "The gap in r²SCAN is typically 20 to 30% too narrow, by our tests."], "values": {"conductivity_W_per_m_K": 12, "conductivity_by_axis_W_per_m_K": {"a": 13, "b": 13, "c": 11}, "isotopically_pure_conductivity_W_per_m_K": 12, "conductivity_in_100_nm_grains_W_per_m_K": 5.7, "conductivity_by_axis_within_one_100_nm_grain_W_per_m_K": {"a": 6.1, "b": 6.1, "c": 5.1}, "frequency_below_which_heat_is_carried_in_100_nm_grains_cm-1": {"50%": 73, "90%": 137}, "percent_of_heat_by_the_lowest_three_branches_in_100_nm_grains": 61, "lattice_thermal_diffusivity_mm2_per_s": 6.7, "isochoric_heat_capacity_MJ_per_m3_K": 1.83, "heat_carriers": {"median_free_path_nm": 130, "median_speed_km_per_s": 2.9, "median_lifetime_ps": 35, "percent_of_heat_capacity_that_carries_half_the_heat": 0.82}, "frequency_below_which_heat_is_carried_cm-1": {"50%": 58, "90%": 106}, "percent_of_heat_by_frequency_cm-1": {"0 to 40": 32, "40 to 60": 26, "60 to 80": 20, "80 to 100": 10, "100 to 120": 5, "120 to 140": 3, "over 140": 4}, "percent_of_heat_by_branch": {"1": 33, "2": 20, "3": 27, "4": 3, "5": 3, "6": 2, "7 to 72": 12}, "modes_that_carry_the_most_heat": [{"branch": 1, "at": "q = (1/5, 0, 0)", "equivalent_wavevectors": 4, "frequency_cm-1": 25, "speed_km_per_s": 3.0, "lifetime_ps": 280, "percent_of_heat": 8.4}, {"branch": 3, "at": "q = (0, 0, 1/9)", "equivalent_wavevectors": 2, "frequency_cm-1": 34, "speed_km_per_s": 5.2, "lifetime_ps": 170, "percent_of_heat": 5.5}, {"branch": 3, "at": "q = (1/5, 0, 0)", "equivalent_wavevectors": 4, "frequency_cm-1": 46, "speed_km_per_s": 5.4, "lifetime_ps": 50, "percent_of_heat": 5.0}, {"branch": 1, "at": "q = (1/5, 0, 1/9)", "equivalent_wavevectors": 8, "frequency_cm-1": 31, "speed_km_per_s": 2.8, "lifetime_ps": 110, "percent_of_heat": 4.5}, {"branch": 3, "at": "q = (1/5, 0, 1/9)", "equivalent_wavevectors": 8, "frequency_cm-1": 58, "speed_km_per_s": 5.3, "lifetime_ps": 29, "percent_of_heat": 4.3}, {"branch": 2, "at": "q = (1/5, 0, 1/9)", "equivalent_wavevectors": 8, "frequency_cm-1": 32, "speed_km_per_s": 2.9, "lifetime_ps": 89, "percent_of_heat": 4.0}, {"branch": 3, "at": "q = (1/5, 1/5, 0)", "equivalent_wavevectors": 4, "frequency_cm-1": 64, "speed_km_per_s": 5.2, "lifetime_ps": 50, "percent_of_heat": 3.8}, {"branch": 3, "at": "q = (1/5, 1/5, 1/9)", "equivalent_wavevectors": 8, "frequency_cm-1": 72, "speed_km_per_s": 5.0, "lifetime_ps": 26, "percent_of_heat": 3.1}], "heat_capacity_weighted_anharmonic_linewidth_percent_of_frequency": 2.0, "cubic_forces_at_classical_thermal_displacements_percent_of_harmonic": 16, "four_phonon_percent_of_heat_carrying_phonons_scattering": 3, "tunnelling_percent_of_conductivity": 3}, "structure": {"origin_choice": 2, "cell": {"a": 8.074, "c": 5.713}, "sites": [["La", "2a", 0.75, 0.25, 0], ["La", "2c", 0.25, 0.25, 0.0581], ["La", "4e", 0, 0, 0.5], ["O", "8i", 0.25, 0.5139, 0.2588], ["H", "8i", 0.25, 0.0189, 0.7572]], "relaxed_in": "r²SCAN", "starting_structure": "a calculated one from the Materials Project"}, "ground_state": {"method": "r²SCAN", "program": "dft", "energy_above_hull_meV_per_atom": 0, "magnetic_order": "none"}, "notes_on_the_results": {"notes": ["The conductivity would be 3% higher without four-phonon scattering, and unchanged in the relaxation-time approximation.", "Our own correction for the longest sound waves, which phono3py's mesh samples poorly, gives 18% of the conductivity.", "The grains' walls are taken to scatter every phonon. The conductivity in grains includes 0.39 W/(m K) of tunnelling, which was calculated again with the walls' scattering added to the modes' widths. The values by axis within one grain include tunnelling.", "Tunnelling isn't calculated again for the mean values without four-phonon scattering and with one isotope of each element, but is held at 0.39 W/(m K).", "By the fitted force constants, the lowest optical mode at Γ is 90 cm⁻¹, moving the atoms mostly perpendicular to c, with 97% of its kinetic energy on La (97% on La3); and the lowest mode of the waves that double the cell, at X, is 59 cm⁻¹, moving the atoms mostly perpendicular to c, with 93% of its kinetic energy on La (49% on La3 and 22% on La1). A mode can be low because its atoms are heavy, so these shares needn't show which atom is held most loosely.", "A separate calculation of its harmonic spectrum, by frozen waves, found no imaginary mode at its own wavevectors."]}, "run_times": {"this_property": ["Drawing of randomly displaced supercells: 2 s on 4 vCPUs (Intel Xeon).", "r²SCAN single point, 62 runs: from 10 s (72 atoms, 4 k-points) to 47 s (120 atoms, 2×2×2 k-mesh) on 16 vCPUs, summing to 20 min.", "r²SCAN DFPT permittivity and Born charges with their ground state (24 atoms, 48 k-points, further k-points of its own for the field's response): 18 s on 16 vCPUs (AMD EPYC).", "phono3py and FourPhonon, phonon Boltzmann transport with three-phonon scattering and randomly sampled four-phonon processes, after a fit of force constants to given forces (24 atoms, 225 three-phonon q-points): 2.6 min on 16 vCPUs (Intel Xeon).", "Together these used 6.1 vCPU-hours."]}}